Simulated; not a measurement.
{"formula": "Al2Ge2O7", "space_group": "C2/c", "property": "point defect", "of": {"defect": "Mg on Al's site"}, "method": {"name": "r²SCAN supercell at one k-point, searched from several starting structures in PBEsol, relaxed in VASP, given its energies by single points in our DFT code, corrected for its size, and set against HSE06's band edges", "program": "VASP 6.6.1 for the supercells' structures, with our DFT code for their energies, our DFT code for the band edges and the permittivity, and pydefect 0.10.1 for the correction", "known_error": "Twenty-four acceptors' levels were 0.26 eV from measured ones on average, and mostly too deep; formation energies were 0.5 eV off for Schottky and Frenkel pairs, nearly all in halides, and a like calculation of neutral oxygen vacancies was 0.8 eV off. All those tests but the oxygen vacancies' had VASP's energies for the supercells, and not our DFT code's. The cells weren't relaxed again in our DFT code, which would usually change the energies only slightly. A capture's relaxation and emission peak are more sensitive to that."}, "notes": ["Charges from +3 to −1 were calculated, in a supercell of 88 atoms whose images lie 9.8 Å apart. There, at one mean-value k-point, away from Γ, VASP relaxed 19 defect structures with PBEsol, and then, with r²SCAN, the best at each charge that the defect held. A relaxation stops, often at its first step in the second functional, once it is predicted to gain under 4 meV more in the first or 8 meV in the second, and that gain is counted. One that runs out of steps may have up to 50 meV left. The size correction (after Kumagai and Oba) uses a static permittivity of 6.1 to 9.1 by axis.", "The remaining notes are on the crystal's structure and ground state.", "The gap in r²SCAN is typically 20 to 30% too narrow, by our tests."], "caution": "Some of these results are doubtful; see the notes after them.", "structure": {"cell": {"a": 7.159, "b": 7.742, "c": 9.716, "beta": 110.5}, "sites": [["Al", "8f", 0.1706, 0.0769, 0.4788], ["Ge", "8f", 0.2406, 0.2518, 0.7945], ["O", "4e", 0, 0.6657, 0.25], ["O", "8f", 0.1008, 0.0831, 0.1026], ["O", "8f", 0.2111, 0.2723, 0.3714], ["O", "8f", 0.2135, 0.4314, 0.1016]], "relaxed_in": "r²SCAN", "starting_structure": "a measured one from the Crystallography Open Database"}, "values": {"host_band_gap_eV": 5.62, "stable_charges": null, "transition_levels": [{"charges": "+3/+2", "above_valence_band_eV": 0.41, "below_conduction_band_eV": 5.21}, {"charges": "+2/+1", "above_valence_band_eV": null, "below_conduction_band_eV": null}, {"charges": "+1/0", "above_valence_band_eV": null, "below_conduction_band_eV": null}, {"charges": "0/-1", "above_valence_band_eV": 1.34, "below_conduction_band_eV": 4.28}], "formation_energy_with_fermi_level_at_valence_band_top_eV": {"+3": null, "+2": null, "+1": null, "0": 2.28, "-1": 3.62}, "formation_energy_with_fermi_level_in_mid_gap_eV": 0.81, "growth_for_these_energies": {"favours_the_defect": "most", "chemical_potentials_from_elements_at_0_K_eV": {"Mg": -5.2, "Al": -6.67}, "in_equilibrium_with": ["the phases into which the crystal would decompose, in its place", "O₂ gas at 1000 K and 1 bar", "solid MgGeO₃ from the Materials Project"]}, "unpaired_electrons": {"+3": null, "+2": null, "+1": 0, "0": 1, "-1": 0}, "capture_of_a_carrier": {"charge_before": 0, "captures": "electron", "zero_phonon_line_eV": 4.28, "relaxation_energy_eV": 1.17, "mean_phonon_energy_meV": 71, "huang_rhys_factor": null, "classical_barrier_to_nonradiative_capture_eV": null, "emission_peak_if_radiative_eV": 3.11, "emission_width_at_300_K_eV": 0.72}}, "ground_state": {"method": "r²SCAN", "program": "our DFT code", "energy_above_hull_meV_per_atom": 28, "magnetic_order": "none"}, "notes_on_the_results": {"notes": ["Aligned by the mean electrostatic potential, HSE06's valence-band top lies 0.86 eV below r²SCAN's, and its conduction-band bottom 0.30 eV above r²SCAN's, whose gap is 4.46 eV with the supercell's settings. Unless it is said below, a deep level stays put while those edges move, so its depth changes by that edge's shift.", "The formation energies and levels are from single points in our DFT code with r²SCAN, at the same k-point, on the structures that VASP relaxed: the perfect cell's and the defect's at charges of +3, +2, +1, 0 and −1. The elements' energies are our DFT code's too, as the chemical potentials are. The structures, the spins, the orbitals that decide which states count and the relaxation that follows a capture are VASP's. So are r²SCAN's own gap and band edges above, and the energy by which the perfect crystal traps a carrier, which therefore compares only roughly with the energies here.", "At a charge of −1, it has 5 O at 1.87 to 2.02 Å, where Al had 5 O at 1.74 to 1.92 Å. At a charge of 0, with one unpaired electron and 73% of the atoms' spin on one O, it has 5 O at 1.92 to 1.99 Å, where Al had 5 O at 1.74 to 1.92 Å. At a charge of +2, with one unpaired electron and 62% of the atoms' spin on one O, it has 5 O at 1.90 to 2.27 Å, where Al had 5 O at 1.74 to 1.92 Å (of which 2 O are now 2.92 to 3.17 Å away), and lies 1.3 Å off the site, and one O atom has moved 2.1 Å off its site. At a charge of +3, it has 5 O at 1.91 to 2.28 Å, where Al had 5 O at 1.74 to 1.92 Å (of which 2 O are now 3.10 to 3.21 Å away), and lies 1.3 Å off the site, and one O atom has moved 2.2 Å off its site.", "At a charge of +1 it or the atoms near it can rearrange, but the best such structure that was found misses being stable by 0.52 eV where it comes nearest: it has 5 O at 1.93 to 2.17 Å, where Al had 5 O at 1.74 to 1.92 Å, and lies 0.3 Å off the site, and one O atom has moved 2.1 Å off its site.", "These energies put the crystal 28 meV per atom above its competing phases of other formulas, which is within the functional's error, so it is taken as level with them, which narrows the chemical potentials' range or fixes them.", "At a charge of 0 the defect can capture an electron from the conduction-band bottom, which frees 4.28 eV. The atoms then move, by 2.3 amu^½ Å in mass-weighted distance, and give 1.17 eV to phonons, so the emission peaks at 3.11 eV. Of that relaxation, 0.37 eV is the correction for the cell's size, mostly for the ions' polarisation beyond it. The motion and its forces are only those within the cell. By the forces that set off that motion, the phonons' mean energy is 71 meV. That makes the band 0.68 eV wide at half its height in the cold, and 0.72 eV at 300 K. The classical barrier to capture and the Huang–Rhys factor are too sensitive to the small forces that were left on the initial structure to be given. Any error in HSE06's gap passes into these energies. Stiff modes rule the phonons' mean energy, so a Huang–Rhys factor made from it would be a lower bound. In our tests in GaN, this method's emission peaks were 0.15 to 0.9 eV too low.", "Where this defect's charge is +3, +2 or +1, an atom has left its site, or a carrier lies some way off, so the defect has no clear centre. The size correction's point charge is then put at whichever of several places, among the defect's parts, makes the correction largest. One point charge describes so extended a defect only roughly, so those energies and their levels are less sure.", "The closed shell at a charge of +1 came out unstable beside a stable open one, from whose structure it wasn't started. So a lower form or spin of it may have been missed, and its energy and levels aren't settled.", "These numbers aren't settled, and are only for information. With the Fermi level at the valence-band top, the formation energy came out at 2.19 eV at a charge of +1.", "O₂ is taken as no richer than at 1000 K and 1 bar, and all else is at 0 K. With the Fermi level less than 2.00 eV below the conduction-band bottom its energy is below zero, so it would form until it had pushed the Fermi level back.", "The size correction reaches 2.0 eV, so the energy at a charge of +3 is less sure. The level (+3/+2) lies inside r²SCAN's own valence band, and would leave the gap if it moved with that edge to HSE06's. By this method, the last hole at a charge of +3 is bound hardly more deeply, if at all, than one that traps itself in the perfect crystal, which gains 1.00 eV with its self-interaction avoided. So it may belong or pass to the host, and that charge may not be stable. This Mg has no valence electron left to give once the defect's charge is −1, so at +3 the further holes are on the host's atoms, some of which may have formed a new bond. Only the nearest neighbours are listed, so longer bonds may be left out. HSE06 often makes so wide a gap too narrow, by a few tenths of an eV or, in the widest, by over 2 eV, so levels may lie further from one edge or both than is given, and one just inside the true gap may be missed. The edges' error also passes into the formation energies of charged states, and of those with a shallow or localised carrier.", "With two or more holes, this defect may have a lower structure than the search found, since two O atoms can then bond, and not every pair was tried. So the values that this is likeliest to change aren't given, and the others are for the structures that were found.", "At one or more charges, the potentials at the distant atoms, on which the correction for the supercell's size is aligned, disagree among themselves. So that correction is unusually uncertain there, and the values that it's likeliest to spoil aren't given."]}, "run_times": {"this_property": ["Our DFT code, r²SCAN single point, 7 runs: from 7 s (22 atoms, 45 k-points) to 72 s (88 atoms, 1 k-point, spin-polarised, charged cell) on 4 vCPUs, summing to 3.9 min.", "Our DFT code, HSE06 single point with band energies (22 atoms, 30 k-points, bands at 1 k-point): 48 s on 16 vCPUs (AMD EPYC).", "Our DFT code, r²SCAN single point with band energies (22 atoms, 75 k-points, bands at 4 k-points): 14 s on 4 vCPUs (AMD EPYC).", "Our DFT code, r²SCAN DFPT Γ-point phonons, permittivity and Born charges with their ground state (22 atoms, 45 k-points, further k-points of its own for the field's response): 35 s on 16 vCPUs (AMD EPYC).", "pydefect, finite-size charge corrections, 22 runs: 2 to 4 s each on 4 vCPUs, summing to 54 s.", "Its runs, timed or not, include those on the perfect crystal, and any on an element, but not those behind its hull of competing phases."]}}